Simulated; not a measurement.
{"formula": "C26H28N4O10", "space_group": "P-1", "property": "Bader charges", "method": {"name": "r²SCAN+rVV10, with Bader's analysis of the density", "program": "our DFT code", "known_error": "In our tests on over 100 crystals, our DFT code's and VASP's mean charges of an element differed by 0.01 e in the median, and by about 0.3 e at most, in perchlorates, where our DFT code's match a calculation with all the electrons."}, "notes": ["Sites are numbered by element in the order of the structure's list, and are given only where an element's atoms differ by 0.05 e or more.", "A Bader charge is not an oxidation state: in a salt it's usually smaller, and in an alloy it also counts how the atoms share the space.", "Our own script averages the atoms' charges, and gives any maximum of the density on a bond between two like atoms of a non-metal or metalloid to those atoms."], "caution": "The crystal's structure or ground state is in some doubt; see the notes after the results.", "structure": {"cell": {"a": 4.808, "b": 10.875, "c": 12.665, "alpha": 112.27, "beta": 96.28, "gamma": 93.5}, "sites": [["C", "2i", 0.0242, 0.0439, 0.4718], ["C", "2i", 0.0441, 0.4292, 0.3423], ["C", "2i", 0.0498, 0.5035, 0.2637], ["C", "2i", 0.1174, 0.8766, 0.6844], ["C", "2i", 0.1425, 0.6995, 0.0944], ["C", "2i", 0.1646, 0.9679, 0.6256], ["C", "2i", 0.1792, 0.3, 0.2947], ["C", "2i", 0.1837, 0.8988, 0.051], ["C", "2i", 0.26, 0.1412, 0.5139], ["C", "2i", 0.3164, 0.2305, 0.4538], ["C", "2i", 0.394, 0.0647, 0.6656], ["C", "2i", 0.4416, 0.1516, 0.6101], ["C", "2i", 0.4369, 0.7056, 0.953], ["H", "2i", 0.0659, 0.3411, 0.7576], ["H", "2i", 0.0152, 0.9246, 0.1037], ["H", "2i", 0.0955, 0.2439, 0.2045], ["H", "2i", 0.1738, 0.59, 0.6458], ["H", "2i", 0.1186, 0.9011, 0.9665], ["H", "2i", 0.1564, 0.4951, 0.4266], ["H", "2i", 0.2069, 0.599, 0.0739], ["H", "2i", 0.3694, 0.9715, 0.0931], ["H", "2i", 0.3529, 0.2398, 0.0172], ["H", "2i", 0.3595, 0.7089, 0.87], ["H", "2i", 0.4058, 0.3202, 0.3019], ["H", "2i", 0.3788, 0.7726, 0.3588], ["H", "2i", 0.4516, 0.6023, 0.9422], ["H", "2i", 0.4629, 0.9278, 0.2596], ["O", "2i", -0.0147, 0.7458, 0.1686], ["O", "2i", 0.084, 0.3884, 0.7028], ["O", "2i", 0.1652, 0.467, 0.1775], ["O", "2i", 0.2794, 0.8792, 0.767], ["O", "2i", 0.4787, 0.6858, 0.5158], ["N", "2i", 0.1254, 0.2136, 0.3567], ["N", "2i", 0.2481, 0.765, 0.0354]], "relaxed_in": "r²SCAN+rVV10", "starting_structure": "a measured one from the Crystallography Open Database"}, "values": {"mean_charges_e": {"C": 0.55, "H": 0.12, "O": -1.23, "N": -1.29}, "charges_of_unlike_sites_e": {"C1": 0.0, "C2": -0.01, "C3": 1.68, "C4": 1.45, "C5": 1.5, "C6": -0.01, "C7": 0.36, "C8": 0.3, "C9": 0.0, "C10": 1.46, "C11": 0.01, "C12": 0.02, "C13": 0.36, "H1": 0.65, "H2": 0.07, "H3": 0.06, "H4": 0.06, "H5": 0.05, "H6": 0.1, "H7": 0.11, "H8": 0.08, "H9": 0.04, "H10": 0.05, "H11": 0.08, "H12": 0.12, "H13": 0.06, "H14": 0.1, "O1": -1.25, "O2": -1.24, "O3": -1.25, "O4": -1.21, "O5": -1.2}, "mean_basin_volumes_Å3": {"C": 8.1, "H": 5.8, "O": 17.8, "N": 11.5}}, "ground_state": {"method": "r²SCAN+rVV10", "program": "our DFT code", "energy_above_hull_meV_per_atom": 167, "magnetic_order": "none"}, "notes_on_the_results": {"notes": ["The remaining notes are on the crystal's structure and ground state.", "In our tests on crystals of molecules, so narrow a gap in r²SCAN+rVV10 was typically 25 to 40% narrower than HSE06's, which may itself be too narrow."]}, "run_times": {"this_property": ["Our DFT code, r²SCAN+rVV10 single point with Bader charges (68 atoms, 72 k-points): 43 s on 16 vCPUs (AMD EPYC)."]}}